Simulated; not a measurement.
{"property": "formation energy and charge levels of a defect in a 2D semiconductor or insulator", "host": "monolayer SnS₂ (1T)", "formula": "SnS2", "defect": "P on a site of Sn beside a vacancy on a site of S", "symbol": "P_Sn–v_S", "series": ["Atoms on a site of Sn, beside a vacancy on a site of S, in monolayer SnS₂, with what is put in changing", "Monolayers with P on the site of a cation beside a vacancy on the site of an anion, with the host changing"], "method": "Plane-wave PAW DFT in our DFT code, on a free-standing monolayer that repeats only in its plane, with no symmetry and no vibrations. r²SCAN+rVV10 made 75 rough relaxations in a cell of 36 sites at one k-point, from different sites, remade bonds, random moves and net spins, and from the lowest neutral shapes among 120 relaxations in a learned potential. The search had no starts from the learned potential PET-MAD. In 3,051 other cases its starts gave a neutral form over 0.1 eV (4% of a typical gap) below the other first starts' in 1.0%, and such a form of another defect in 2.4%. That test covered only neutral states. r²SCAN+rVV10 relaxed the lowest few at each charge in the main cell of 108 sites at Γ, and HSE06, which has no dispersion here, relaxed the lowest few of those, and each charge's shape at the next. r²SCAN+rVV10 also tried HSE06's lowest. rev-vdW-DF2 relaxed only r²SCAN+rVV10's lowest, or failing that HSE06's. Each of these three functionals has its own lattice, which is held. Forces were brought under 0.025 eV/Å. The charges from −2 to +2 were tried. The screened hybrid is a single point on HSE06's structure. It is r²SCAN with a share of exact exchange that follows the sheet's calculated screening, from 13% at short range to 100% at long range. Spin–orbit coupling is only in the values that name it, which are single points with any moment along the normal. Each listed charge's lowest state in the main cell was tested by our DFT code's search for lower electronic states. A charged cell is corrected to a lone defect by our own form of the dielectric-slab correction (after Komsa and others, Phys. Rev. X 4, 031044), with r²SCAN+rVV10's static polarisabilities and the far atoms' potentials.", "lab_check_and_known_error": "This kind missed its lab check for levels, sites and ionisation energies, and passed it for the type of doping. The levels were measured by tunnelling in Mo and W dichalcogenides on substrates, while these sheets are free, and are themselves uncertain by 0.1 to 0.35 eV. With spin–orbit shifts added, HSE06's one-electron levels missed 21 measured depths by 0.30 eV on average (14% of the gap, against a mark of 10%), mostly by being shallower, and ordered 87% of clearly different pairs rightly. Its charge transition levels missed 12 by 0.29 eV (15%), the screened hybrid's by 0.27 (14%), and both ordered only 55% rightly. HSE06 had the measured type of doping in 24 of 26 cases, and the site, shape or spin in 10 of 14, some of them measured on thicker crystals, and two hosts' ionisation energies missed by 3% on average. Before doubtful measurements were set aside those were 25 of 29, 10 of 15 and, for three hosts, 6%. No formation energy was checked against a measurement. In r²SCAN+rVV10, and mostly in Mo and W dichalcogenides, a cell about twice as large moved formation energies and levels by 0.02 eV on average (under 1% of the mean energy or gap), though a shallow carrier's can move by 0.2. In that functional VASP repeated 49 formation energies to 0.02 eV on average (0.7% of their mean size), and 99 levels to under 0.01 eV (0.3% of the gap). In 59 cases from across this kind, a search with three times the starts found an HSE06 state that was over 0.1 eV lower (4% of a typical gap) at 10 of 195 charges, by up to 0.85 eV, though at none in a Mo or W dichalcogenide.", "definitions": "A defect counts as named while its guests stay near their sites and no other atom leaves its own by most of a bond. Other defects of the same atoms, such as swaps, weren't searched in full. Charge transition levels are thermodynamic, between the lowest shapes and spins found at each charge, and include the weakly screened energy of charging a sheet in vacuum. Of the band gaps, only the screened hybrid's and G₀W₀'s have that energy too, so a level just beyond another method's edge (a negative depth) can be inside a free sheet's gap. The screened hybrid's depths can be a few tenths of an eV too large, as its gap is mostly wider than G₀W₀'s and lacks spin–orbit coupling. A substrate or a dielectric would narrow the gap, and make donors and acceptors shallower. A carrier spreads over the cell if its mean weight on the outer half of the atoms is over 60% of that on all. A charge that is only such a carrier isn't counted, and a method that doesn't hold a charge has no value for its levels. A defect that is positive at mid-gap acts as a donor, and one that is negative as an acceptor, while a neutral one may still be a deep trap. There two charges are given where a level lies within 0.1 eV, and a neutral defect's spread carrier counts as given up. The screening length is 2π times the in-plane polarisability. One-electron levels are Kohn–Sham eigenvalues above that method's valence band, aligned by the far atoms with no charge correction. They're among the ten bands on either side of the last filled one, less those that spread over the cell. Without spin or spin–orbit coupling each holds two electrons. HSE06's solid reservoirs have r²SCAN+rVV10's cells, which are scaled to its own minimum unless they hold layers, chains or molecules. In a limit that is rich in one of the host's elements, the monolayer sets the other's, and no further compound is considered. A method in which the monolayer is unstable against its elements has no such limits. Heights count from the bent sheet, and nearest atoms are in Å from the defect's middle, with z along the normal. Moments are Hirshfeld's. A small v is a vacancy.", "notes": ["In HSE06 the level to the charge -2 lies well inside the conduction band, and isn't listed.", "The charge +3 wasn't tried, and may be stable too.", "In HSE06 the charge +2 isn't listed as stable, since it's the lowest only at Fermi levels where the perfect sheet itself traps carriers, or within 0.05 eV of those.", "In the screened hybrid the charge +2 is stable over less than 0.15 eV, which is within the method's error."], "host_values": {"lattice_constants_Å": {"HSE06": [3.66], "r²SCAN+rVV10": [3.655], "rev-vdW-DF2": [3.683]}, "bonds_in_HSE06_Å": {"Sn–S": [2.56]}, "band_gap_eV": {"HSE06": 2.52, "screened hybrid": 3.58, "r²SCAN+rVV10": 1.95, "rev-vdW-DF2": 1.48, "r²SCAN+rVV10 with spin–orbit coupling": 1.96, "G₀W₀ from r²SCAN, on HSE06's structure": 3.38}, "valence_band_from_the_vacuum_eV": {"HSE06": -7.44, "screened hybrid": -8.03, "r²SCAN+rVV10": -7.11, "rev-vdW-DF2": -6.95, "r²SCAN+rVV10 with spin–orbit coupling": -7.11}, "static_screening_length_in_r²SCAN+rVV10_Å": 46.2, "carriers_trapped_by_the_perfect_sheet": {"about": "In the same cells and methods, the sheet with no defect was searched for a pair of holes or of electrons that traps itself, from joined atoms and broken bonds, and in HSE06 for a single carrier, from a few distortions. A positive depth means that they are lower trapped than in the band, and a negative one that the state is metastable. No barrier to trapping was calculated, and none of this was checked against a measurement.", "states": [{"carriers": "two holes", "structure_in_HSE06": "Of the host's atoms, these have drawn together: S–S from 3.66 to 2.11 Å. Of the host's atoms, these have drawn apart: S–Sn from 2.56 to 3.73 Å and S–Sn from 2.56 to 3.74 Å. The sheet bends by 0.2 Å across the cell.", "transition": "(+2/0)", "above_the_valence_band_eV": {"HSE06": 0.08, "screened hybrid": 0.51, "r²SCAN+rVV10": -0.37}}]}, "formation_energy_eV_per_formula_unit": {"HSE06": -1.36, "r²SCAN+rVV10": -1.38, "rev-vdW-DF2": -1.11}}, "formation_energy_when_neutral_eV": {"caution": "Some of these results are doubtful; see the notes after them.", "from black P, α-Sn and α-S": {"HSE06": 3.08, "r²SCAN+rVV10": 3.36, "rev-vdW-DF2": 2.57}, "on the two limits": "They are lower bounds, since a guest's own compounds with the host's elements may form first, which can raise them by several eV.", "Sn-rich, with P from black P": {"HSE06": 2.4, "r²SCAN+rVV10": 2.67, "rev-vdW-DF2": 2.01}, "S-rich, with P from black P": {"HSE06": 1.72, "r²SCAN+rVV10": 1.98, "rev-vdW-DF2": 1.46}, "notes_on_the_results": {"caution": ["The defect overlaps its images, so this value depends on the cell's size. In r²SCAN+rVV10 it moves by +0.22 eV from Γ to the zone's boundary. In r²SCAN+rVV10 and rev-vdW-DF2 a carrier spreads over the cell, unlike in HSE06."]}}, "energy_to_part_it_into_its_two_neutral_defects_eV": {"HSE06": 1.08, "r²SCAN+rVV10": 0.97, "rev-vdW-DF2": 0.85}, "charge_with_the_Fermi_level_at_mid_gap": {"HSE06": "+1", "screened hybrid": "+1", "r²SCAN+rVV10": "+1", "rev-vdW-DF2": "+1"}, "charges_stable_within_the_gap": {"HSE06": [1, -1], "screened hybrid": [2, 1, -1]}, "charge_transition_levels": [{"transition": "(+2/+1)", "from_the_vacuum_eV": {"HSE06": -7.43, "screened hybrid": -7.46, "r²SCAN+rVV10": -7.37, "rev-vdW-DF2": -7.41, "r²SCAN+rVV10 with spin–orbit coupling": -7.37}, "above_the_valence_band_eV": {"HSE06": 0.01, "screened hybrid": 0.56, "r²SCAN+rVV10": -0.25, "rev-vdW-DF2": -0.47, "r²SCAN+rVV10 with spin–orbit coupling": -0.25}, "below_the_conduction_band_eV": {"HSE06": 2.51, "screened hybrid": 3.02, "r²SCAN+rVV10": 2.21, "rev-vdW-DF2": 1.95, "r²SCAN+rVV10 with spin–orbit coupling": 2.21}, "notes_on_the_results": {"caution": ["In HSE06 and the screened hybrid the perfect sheet's own level for trapped holes is deeper than this one or within 0.2 eV of it, so in this step the defect holds them little better, if at all."]}}, {"transition": "(+1/0)", "caution": "Some of these results are doubtful; see the notes after them.", "from_the_vacuum_eV": {"HSE06": -5.37, "screened hybrid": -5.49, "r²SCAN+rVV10": -5.53, "rev-vdW-DF2": -5.82, "r²SCAN+rVV10 with spin–orbit coupling": -5.52}, "above_the_valence_band_eV": {"HSE06": 2.07, "screened hybrid": 2.54, "r²SCAN+rVV10": 1.59, "rev-vdW-DF2": 1.13, "r²SCAN+rVV10 with spin–orbit coupling": 1.59}, "below_the_conduction_band_eV": {"HSE06": 0.45, "screened hybrid": 1.04, "r²SCAN+rVV10": 0.37, "rev-vdW-DF2": 0.35, "r²SCAN+rVV10 with spin–orbit coupling": 0.37}, "notes_on_the_results": {"caution": ["The defect overlaps its images, so this value depends on the cell's size. In r²SCAN+rVV10 it moves by +0.19 eV from Γ to the zone's boundary. In r²SCAN+rVV10, rev-vdW-DF2 and r²SCAN+rVV10 with spin–orbit coupling a carrier spreads over the cell, unlike in HSE06. In HSE06 the charge 0 is never the lowest (negative U)."]}}, {"transition": "(0/-1)", "caution": "Some of these results are doubtful; see the notes after them.", "from_the_vacuum_eV": {"HSE06": -5.47, "screened hybrid": -5.49, "r²SCAN+rVV10": -5.41, "rev-vdW-DF2": -5.48, "r²SCAN+rVV10 with spin–orbit coupling": -5.41}, "above_the_valence_band_eV": {"HSE06": 1.98, "screened hybrid": 2.54, "r²SCAN+rVV10": 1.71, "rev-vdW-DF2": 1.46, "r²SCAN+rVV10 with spin–orbit coupling": 1.71}, "below_the_conduction_band_eV": {"HSE06": 0.55, "screened hybrid": 1.05, "r²SCAN+rVV10": 0.25, "rev-vdW-DF2": 0.02, "r²SCAN+rVV10 with spin–orbit coupling": 0.25}, "notes_on_the_results": {"caution": ["The defect overlaps its images, so this value depends on the cell's size. In r²SCAN+rVV10 it moves by -0.16 eV from Γ to the zone's boundary. In r²SCAN+rVV10, rev-vdW-DF2 and r²SCAN+rVV10 with spin–orbit coupling a carrier spreads over the cell, unlike in HSE06. In HSE06 the charge 0 is never the lowest (negative U)."]}}, {"transition": "(+1/-1)", "from_the_vacuum_eV": {"HSE06": -5.42, "screened hybrid": -5.49, "r²SCAN+rVV10": -5.47, "rev-vdW-DF2": -5.65, "r²SCAN+rVV10 with spin–orbit coupling": -5.46}, "above_the_valence_band_eV": {"HSE06": 2.02, "screened hybrid": 2.54, "r²SCAN+rVV10": 1.65, "rev-vdW-DF2": 1.3, "r²SCAN+rVV10 with spin–orbit coupling": 1.65}, "below_the_conduction_band_eV": {"HSE06": 0.5, "screened hybrid": 1.05, "r²SCAN+rVV10": 0.31, "rev-vdW-DF2": 0.19, "r²SCAN+rVV10 with spin–orbit coupling": 0.31}}], "agreement_of_the_methods": "HSE06, r²SCAN+rVV10 and rev-vdW-DF2 agree on the sign of the formation energy from the elements, and span 0.79 eV, or 24% of the largest. HSE06, screened hybrid, r²SCAN+rVV10 and rev-vdW-DF2 agree on its charge at mid-gap. From the vacuum, the 4 functionals' (+2/+1) levels span 0.09 eV, or 4% of HSE06's gap. From the vacuum, the 4 functionals' (+1/0) levels span 0.45 eV, or 18% of HSE06's gap. From the vacuum, the 4 functionals' (0/-1) levels span 0.08 eV, or 3% of HSE06's gap. From the vacuum, the 4 functionals' (+1/-1) levels span 0.23 eV, or 9% of HSE06's gap.", "states": [{"charge": 2, "method": "HSE06", "net_spin_μB": 1, "structure": "One P lies 0.15 Å along the normal and 0.42 Å sideways from a site of Sn, with 3 S at 2.10 and 2.16 (×2) Å. From it, that site's other neighbours are 2 S at 2.69 Å. A site of S is empty, and around it Sn–Sn is 4.07 Å, against 3.66 Å in the perfect sheet. The two sites are 2.57 Å apart. The sheet bends by 0.2 Å across the cell.", "largest_moments_μB": ["P 0.28", "S 0.20", "S 0.19", "S 0.09", "S 0.09"], "Bader_charges_e": ["P +1.02"], "one_electron_levels_in_the_gap_eV": {"HSE06": ["0.40: up, filled, 72% on S, 22% on P, 6% on Sn", "1.61: down, empty, 66% on S, 25% on P, 9% on Sn"], "r²SCAN+rVV10 with spin–orbit coupling": ["0.35: filled", "1.07: empty", "1.80: empty"]}, "charge_correction_eV": 2.37, "nearest_atoms": ["P 0.00 -1.27 0.14", "S 0.00 -2.77 -1.33", "S -1.62 -1.87 1.43", "S 1.62 -1.87 1.43", "S -1.70 0.16 -1.36", "S 1.71 0.17 -1.37", "Sn -2.03 2.40 -0.37", "Sn 2.04 2.40 -0.37", "Sn -1.87 -4.10 0.07", "Sn 1.88 -4.10 0.06", "S 1.81 4.31 1.26", "S -1.81 4.31 1.26", "S 3.60 1.33 1.34", "S -3.60 1.33 1.34", "Sn 3.65 -0.80 -0.06", "Sn -3.64 -0.81 -0.05", "S 0.00 3.32 -1.58"]}, {"charge": 1, "method": "HSE06", "net_spin_μB": 0, "structure": "One P lies 0.44 Å along the normal and 0.37 Å sideways from a site of Sn, with 3 S at 2.15 and 2.17 (×2) Å. From it, that site's other neighbours are 2 S at 3.09 Å. A site of S is empty, and around it Sn–Sn is 4.11 Å, against 3.66 Å in the perfect sheet. The two sites are 2.56 Å apart. The sheet bends by 0.3 Å across the cell.", "Bader_charges_e": ["P +0.91"], "one_electron_levels_in_the_gap_eV": {"HSE06": ["0.06: filled, 92% on S, 7% on Sn", "0.43: filled, 72% on S, 22% on P, 6% on Sn"], "r²SCAN+rVV10 with spin–orbit coupling": ["0.10 (×2): filled", "0.42 (×2): filled"]}, "charge_correction_eV": 0.59, "nearest_atoms": ["P 0.00 -1.24 0.41", "S 0.00 -2.74 -1.13", "S 1.71 -1.95 1.53", "S -1.71 -1.95 1.53", "S -1.88 0.17 -1.58", "S 1.89 0.17 -1.58", "Sn -2.06 2.34 -0.54", "Sn 2.06 2.34 -0.54", "Sn 1.86 -4.10 0.15", "Sn -1.86 -4.10 0.14", "S -1.80 4.24 1.13", "S 1.80 4.24 1.13", "S 3.59 1.32 1.26", "S -3.59 1.32 1.26", "Sn 3.63 -0.81 -0.13", "Sn -3.63 -0.81 -0.12", "S 0.00 3.29 -1.72"]}, {"charge": 0, "method": "HSE06", "net_spin_μB": 1, "structure": "One P lies 0.05 Å along the normal and 0.42 Å sideways from a site of Sn, with 3 S at 2.15 and 2.21 (×2) Å. From it, that site's other neighbours are 2 S at 3.02 Å. Around a taken site of Sn, S–S has closed from 3.66 to 3.22 Å. A site of S is empty, and around it Sn–Sn is 3.93 Å, against 3.66 Å in the perfect sheet. The two sites are 2.57 Å apart. The sheet bends by 0.2 Å across the cell.", "largest_moments_μB": ["Sn 0.32", "S 0.16", "S 0.15", "S 0.12", "S 0.12"], "Bader_charges_e": ["P +0.89"], "one_electron_levels_in_the_gap_eV": {"HSE06": ["0.18: up, filled, 92% on S, 5% on Sn", "0.64: up, filled, 75% on S, 19% on P, 6% on Sn", "1.25: up, filled, 63% on S, 35% on Sn", "0.18: down, filled, 92% on S, 5% on Sn", "0.67: down, filled, 75% on S, 19% on P, 6% on Sn", "2.30: down, empty, 63% on S, 36% on Sn"], "r²SCAN+rVV10 with spin–orbit coupling": ["0.11 (×2): filled", "0.44 (×2): filled"]}, "nearest_atoms": ["P 0.19 -1.14 -0.03", "S -0.11 -2.89 -1.25", "S 1.63 -0.19 -1.40", "S 1.61 -2.00 1.42", "Sn 1.65 2.16 -0.01", "S -2.09 0.11 -1.58", "S -2.17 -2.06 1.60", "Sn -2.25 2.26 -0.50", "Sn 3.58 -1.01 0.03", "Sn 1.70 -4.20 0.07", "Sn -3.73 -0.96 0.00", "S -2.04 4.16 1.23", "S -3.78 1.25 1.30", "Sn -2.07 -4.07 0.23", "S 1.60 4.35 1.43", "S -0.21 3.24 -1.59", "S 3.55 1.07 1.49"], "next_states_found": [{"higher_by_eV": {"HSE06": 0.06}, "net_spin_μB": 1, "structure": "One P lies 0.44 Å along the normal and 0.36 Å sideways from a site of Sn, with 3 S at 2.17 Å. From it, that site's other neighbours are 2 S at 3.08 Å. A site of S is empty, and around it Sn–Sn is 4.09 Å, against 3.66 Å in the perfect sheet. The two sites are 2.56 Å apart. The sheet bends by 0.3 Å across the cell."}]}, {"charge": -1, "method": "HSE06", "net_spin_μB": 0, "structure": "One P lies 0.15 Å along the normal and 0.47 Å sideways from a site of Sn, with 3 S at 2.15, 2.17 and 2.21 Å. From it, that site's other neighbours are 2 S at 3.07 and 3.10 Å. A site of S is empty, and around it Sn–Sn is 3.79 Å, against 3.66 Å in the perfect sheet. The two sites are 2.56 Å apart. The sheet bends by 0.2 Å across the cell.", "Bader_charges_e": ["P +0.89"], "one_electron_levels_in_the_gap_eV": {"HSE06": ["0.11 (×2): filled, 92% on S, 7% on Sn", "0.27: filled, 92% on S, 5% on Sn", "0.75: filled, 74% on S, 20% on P, 6% on Sn", "1.02: filled, 66% on S, 32% on Sn"], "r²SCAN+rVV10 with spin–orbit coupling": ["0.09 (×2): filled", "0.12 (×2): filled", "0.29 (×2): filled", "0.79 (×2): filled", "0.98 (×2): filled"]}, "charge_correction_eV": 0.59, "nearest_atoms": ["P -0.22 -1.14 -0.14", "S -1.68 -0.26 -1.45", "Sn -1.43 2.06 0.38", "S 0.13 -2.94 -1.30", "S -1.57 -2.01 1.38", "S 2.21 -2.05 1.56", "S 2.12 0.14 -1.66", "Sn 2.24 2.30 -0.57", "Sn -3.56 -0.99 0.04", "Sn -1.68 -4.20 0.04", "Sn 3.74 -0.94 -0.06", "S 3.78 1.26 1.24", "S 2.10 4.19 1.24", "Sn 2.07 -4.05 0.18", "S 0.26 3.33 -1.61", "S -1.53 4.49 1.56", "S -3.63 0.96 1.63"], "next_states_found": [{"higher_by_eV": {"HSE06": 0.14}, "net_spin_μB": 0, "structure": "One P lies 0.40 Å along the normal and 0.14 Å sideways from a site of Sn, with 3 S at 2.13, 2.18 and 2.25 Å. From it, that site's other neighbours are 2 S at 3.00 and 3.12 Å. A site of S is empty, and around it Sn–Sn is 3.69 Å, against 3.66 Å in the perfect sheet. The two sites are 2.57 Å apart. The sheet bends by 0.3 Å across the cell."}]}], "lowest_neutral_shapes_of_the_search": [{"method": "r²SCAN+rVV10, roughly, in the small cell", "above_the_lowest_eV": 0.0, "net_spin_μB": 1, "structure": "One P lies 0.37 Å along the normal and 0.33 Å sideways from a site of Sn, with 3 S at 2.18 (×2) and 2.22 Å. From it, that site's other neighbours are 2 S at 3.02 Å. A site of S is empty, and around it Sn–Sn is 3.85 Å, against 3.66 Å in the perfect sheet. The two sites are 2.57 Å apart."}, {"method": "r²SCAN+rVV10, roughly, in the small cell", "above_the_lowest_eV": 0.06, "net_spin_μB": 1, "structure": "One P lies 0.30 Å along the normal and 0.10 Å sideways from a site of Sn, with 3 S at 2.18, 2.21 and 2.29 Å. From it, that site's other neighbours are 2 S at 2.88 and 3.01 Å. A site of S is empty, and around it Sn–Sn is 3.76 Å, against 3.66 Å in the perfect sheet. The two sites are 2.57 Å apart."}, {"method": "r²SCAN+rVV10, roughly, in the small cell", "above_the_lowest_eV": 1.77, "net_spin_μB": 1, "structure": "One S lies 0.63 Å from the sheet's middle plane, bridging two atoms, with 1 S at 2.11 Å and 2 Sn at 2.39 and 2.79 Å. One P lies 0.41 Å along the normal and 0.46 Å sideways from a site of Sn, with 3 S at 2.12, 2.14 and 2.16 Å. From it, that site's other neighbours are 1 S at 3.41 Å. A site of S is empty, and around it Sn–Sn is 4.64 Å, against 3.66 Å in the perfect sheet. A site of S is empty, and around it Sn–Sn is 3.58 Å, against 3.66 Å in the perfect sheet. Of the host's atoms, these have drawn apart: S–Sn from 2.57 to 3.02 Å and S–Sn from 2.57 to 3.29 Å. The sheet bends by 0.2 Å across the cell."}], "run_times": ["r²SCAN+rVV10 single point in our DFT code (36 atoms): 12 s on 4 vCPUs (AMD EPYC).", "r²SCAN+rVV10 rough relaxations of the search, up to eight in turn, in our DFT code, 16 runs (35 atoms): 76 to 1,234 s each on 4 vCPUs (AMD EPYC 9755).", "relaxations with a learned potential, and not DFT (35 atoms): 10 s on one shared H100.", "r²SCAN+rVV10 single point in our DFT code, 7 runs (107 to 108 atoms): 27 to 172 s each on 16 vCPUs (AMD EPYC, AMD EPYC 9755).", "r²SCAN+rVV10 relaxation in our DFT code, 10 runs (107 atoms): 136 to 346 s each on 16 vCPUs (AMD EPYC 9755).", "HSE06 single point in our DFT code (108 atoms): 14 s on one H100.", "HSE06 relaxation in our DFT code, 14 runs (107 atoms): 12 to 31 s each on one H100.", "HSE06 search for a lower electronic state in our DFT code, 6 runs (107 atoms): 24 to 39 s each on one H100.", "r²SCAN+rVV10 search for a lower electronic state in our DFT code, 7 runs (107 atoms): 149 to 343 s each on 16 vCPUs (AMD EPYC 9755, Intel Xeon 6975P-C).", "screened hybrid single point in our DFT code (108 atoms): 26 s on one H200.", "screened hybrid single point with a search for a lower electronic state in our DFT code, 5 runs (107 atoms): 33 to 75 s each on one H100.", "rev-vdW-DF2 single point in our DFT code (108 atoms): 23 s on 16 vCPUs (AMD EPYC).", "rev-vdW-DF2 relaxation with a search for a lower electronic state in our DFT code, 5 runs (107 atoms): 105 to 534 s each on 16 vCPUs (AMD EPYC 9755, Intel Xeon 6975P-C).", "r²SCAN+rVV10 spin–orbit single point in our DFT code (108 atoms): 13 s on one H200.", "r²SCAN+rVV10 spin–orbit single point with a search for a lower electronic state in our DFT code, 5 runs (107 atoms): 12 to 25 s each on one H100."]}